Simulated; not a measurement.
{"formula": "NiPtP", "space_group": "P2_1/m", "property": "Bader charges", "method": {"name": "r²SCAN, with Bader's analysis of the density", "program": "our DFT code", "known_error": "In our tests on over 100 crystals, our DFT code's and VASP's mean charges of an element differed by 0.01 e in the median, and by about 0.3 e at most, in perchlorates, where our DFT code's match a calculation with all the electrons."}, "notes": ["A Bader charge is not an oxidation state: in a salt it's usually smaller, and in an alloy it also counts how the atoms share the space.", "Our own script averages the atoms' charges, and gives any maximum of the density on a bond between two like atoms of a non-metal or metalloid to those atoms.", "Electrons between the atoms, as in an electride, count as an atom's unless the density has a maximum there.", "The values leave out spin–orbit coupling."], "values": {"mean_charges_e": {"Ni": 0.27, "Pt": -0.26, "P": -0.01}, "mean_basin_volumes_Å3": {"Ni": 9.9, "Pt": 17.0, "P": 12.5}}, "structure": {"cell": {"a": 3.99, "b": 3.531, "c": 5.83, "beta": 106.44}, "sites": [["Ni", "2e", 0.2247, 0.25, 0.478], ["Pt", "2e", 0.7546, 0.25, 0.874], ["P", "2e", 0.6697, 0.25, 0.2608]], "relaxed_in": "r²SCAN", "starting_structure": "a calculated one from the Alexandria database"}, "ground_state": {"method": "r²SCAN", "program": "our DFT code", "energy_above_hull_meV_per_atom": 63, "magnetic_order": "none"}, "run_times": {"this_property": ["Our DFT code, r²SCAN single point with Bader charges (6 atoms, 1,120 k-points): 30 s on 4 vCPUs (AMD EPYC)."]}}